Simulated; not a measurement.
{"material": "AlN with Mg on 4.17% of the cation sites and O on 4.17% of the anion sites, stress-free", "series": ["AlN with n Mg on cation sites and n O on anion sites, in a cell of 48 formula units, stress-free: the number n changes", "Wurtzites with 2 Mg on cation sites and 2 O on anion sites, in a cell of 48 formula units, stress-free: the host changes", "AlN with 2 X on cation sites and 2 O on anion sites, in a cell of 48 formula units, stress-free: the element X changes"], "method": "Plane-wave PAW DFT in our DFT code, with static nuclei, in a neutral periodic cell of 48 formula units, Al46Mg2N46O2. Structures were searched with the learned potential PET-MAD, which also proposed the steps, and relaxed on r²SCAN+rVV10's forces at the k-point (¼, ¼, ¼). Values in r²SCAN, PBEsol and LDA are each relaxed again in that functional, on its own lattice, and HSE06's are single points on the r²SCAN+rVV10 structures. Energies, gaps and charges are taken on four k-points that include Γ, after a search for lower electronic states, which also tries spin in the main method, and in the others if the gap is narrow. A gap is between the last filled and the first empty level there, a defect's included. The smooth cutoff is centred at 570 eV, or 510 eV in HSE06. The cell's size and c/a are free, and it keeps its hexagonal shape. The cations are in one fixed quasi-random arrangement. Coordinations are Hoppe's effective ones, with their weighted bond lengths. The dopants' and vacancies' sites aren't searched again in the reversed state, so it can differ in energy. Uniform reversal is a climbing elastic band on which the columns of atoms along c are held in step. The atoms are otherwise free. A barrier is its top over the starting state. That top wasn't tested for a second unstable direction, so a lower way may lie beside it. The polarisation is half the charge that a reversal moves along c, by Berry phases. Those phases, and the images' and the reversed state's energies, are at (¼, ¼, ¼). The steepest slope is the field along c at which the band's own path would run downhill throughout. Nothing is relaxed in a field, so it only estimates the intrinsic coercive field. Real films switch by nuclei and moving walls, at lower fields. The free path holds no atoms, and its barrier depends on the cell's size. It was searched with PET-MAD, on which its way between the saddles rests. The other methods have only the saddle that is highest in the main one.", "known_errors": ["The checks against measurements give mean differences, for r²SCAN+rVV10 unless another method is named. Our marks were set beforehand. A value's is in brackets, and changes between compositions or stresses have to be within 50% of their size, with 80% going the right way.", "The polarisation, against the remanent one of AlScN, AlBN, AlYN, AlGdN, GaScN and ZnMgO films: 7% off on 15 values (mark 10%); the changes are 37% off; 6 of 6 go the right way. This met our marks.", "The steepest slope of a uniform reversal's energy against its polarisation, in stress-free cells, against alloy films' coercive fields: 4.0 times as large on 9 values (mark 50%). This missed our marks. In clamped AlScN it's 6 times. Films switch by nuclei and moving walls.", "That slope's relative changes, against those of coercive fields: the changes are 39% off; 12 of 14 go the right way. This met our marks.", "Barriers have no measured values. Other dopants weren't checked, nor the effects of vacancies.", "VASP's r²SCAN+rVV10 differs by 1% on 6 barriers (of 228 meV per formula unit on average).", "In undoped crystals, on 24 barriers (of 409 meV per formula unit on average), the differences from the RPA are 3% for r²SCAN+rVV10, 4% for r²SCAN, 8% for PBEsol, 4% for LDA and 2% for HSE06.", "The free path is searched twice, the second time harder, and the lower sound one is kept. ", "Our DFT code warns that the Berry phases' mesh is coarse, but 2×2×4 k-points changed 7 polarisations by 0.2% at most.", "Another quasi-random arrangement of the dopants changed 12 uniform barriers by 4% on average, and 19 meV per formula unit at most."], "starting_state": {"r²SCAN+rVV10": {"a_A": 3.112, "c_A": 4.976, "c_over_a": 1.599, "mean_u": 0.3823, "least_and_most_buckling_of_a_column_A": [0.51, 0.61], "volume_per_cation_site_A3": 20.86, "by_element": {"Al": {"coordination": 4.0, "bond_A": 1.887, "bader_charge_e": 2.5}, "Mg": {"coordination": 4.0, "bond_A": 2.02, "bader_charge_e": 1.7}, "N": {"coordination": 4.0, "bond_A": 1.889, "bader_charge_e": -2.5}, "O": {"coordination": 3.8, "bond_A": 1.926, "bader_charge_e": -1.78}}}, "gap_eV": {"r²SCAN+rVV10": 4.57, "HSE06": 5.32}}, "uniform_reversal": {"by the layered hexagonal structure": {"motion": "Each buckled layer flattens, and buckles the other way.", "barrier_meV_per_formula_unit": {"r²SCAN+rVV10": 200.7, "r²SCAN": 209.4, "PBEsol": 171.4, "LDA": 169.8, "HSE06": 199.1}, "polarisation_uC_per_cm2": {"r²SCAN+rVV10": 131.6, "r²SCAN": 131.4, "PBEsol": 130.4, "LDA": 132.6}, "steepest_slope_as_a_field_there_and_back_MV_per_cm": {"r²SCAN+rVV10": [29.0, 29.0], "r²SCAN": [29.6, 29.7], "PBEsol": [25.2, 25.3], "LDA": [25.6, 25.6]}, "reversed_state's_energy_meV_per_formula_unit": {"r²SCAN+rVV10": -0.1, "r²SCAN": -0.1, "PBEsol": -0.1, "LDA": -0.1}, "r²SCAN+rVV10": {"anions'_mean_travel_against_the_cations_A": 1.171, "effective_charge_of_an_anion_over_that_travel_e": -2.93, "images": {"charge_switched_uC_per_cm2": [0.0, 8.4, 20.6, 38.6, 63.9, 96.4, 131.3, 167.2, 199.4, 224.5, 242.5, 254.7, 263.2], "energy_meV_per_formula_unit": [0.0, 16.9, 62.0, 124.3, 179.7, 200.5, 194.0, 201.0, 180.2, 124.6, 62.0, 16.9, -0.1], "largest_force_left_eV_per_A": 0.07}}, "top": {"r²SCAN+rVV10": {"a_A": 3.269, "c_A": 4.26, "c_over_a": 1.303, "mean_u": 0.53, "least_and_most_buckling_of_a_column_A": [-0.13, -0.11], "volume_per_cation_site_A3": 19.71, "by_element": {"Al": {"coordination": 4.3, "bond_A": 1.923, "bader_charge_e": 2.52}, "Mg": {"coordination": 4.7, "bond_A": 2.05, "bader_charge_e": 1.71}, "N": {"coordination": 4.3, "bond_A": 1.927, "bader_charge_e": -2.52}, "O": {"coordination": 3.8, "bond_A": 1.923, "bader_charge_e": -1.78}}}, "gap_eV": {"r²SCAN+rVV10": 3.82, "HSE06": 4.56}}}}, "lowest_free_path_found": {"search": "PET-MAD relaxed 10 paths, towards 1 reversed state. The one that was kept, by its r²SCAN+rVV10 top, began as the route by the layered hexagonal structure, taken by single columns. It has 21 high summits in PET-MAD, of which r²SCAN+rVV10 refined 1.", "barrier_meV_per_formula_unit": {"r²SCAN+rVV10": 86.2, "r²SCAN": 83.1, "PBEsol": 83.8, "LDA": 86.8, "HSE06": 83.4}, "r²SCAN+rVV10": {"barrier_eV_per_cell": 4.14, "barrier_over_the_lowest_uniform_one": 0.43, "columns_at_the_top": {"under a fifth of the way": 18, "on their way": 1, "over four fifths of the way": 5}}, "top": {"r²SCAN+rVV10": {"a_A": 3.125, "c_A": 5.019, "c_over_a": 1.606, "mean_u": 0.4376, "least_and_most_buckling_of_a_column_A": [-0.64, 0.62], "volume_per_cation_site_A3": 21.23, "by_element": {"Al": {"coordination": 3.9, "bond_A": 1.883, "bader_charge_e": 2.5}, "Mg": {"coordination": 3.9, "bond_A": 2.024, "bader_charge_e": 1.71}, "N": {"coordination": 3.9, "bond_A": 1.885, "bader_charge_e": -2.5}, "O": {"coordination": 3.8, "bond_A": 1.916, "bader_charge_e": -1.78}}}, "gap_eV": {"r²SCAN+rVV10": 4.01, "HSE06": 4.73}}}, "changes": {"from": "AlN, stress-free", "the barrier to uniform reversal by the layered hexagonal structure, in meV per formula unit": {"r²SCAN+rVV10": -25.5, "r²SCAN": -25.4, "PBEsol": -23.1, "LDA": -24.3, "HSE06": -24.5, "methods_agree_on_the_sign": "yes"}, "the barrier on the lowest free path found, in meV per formula unit": {"r²SCAN+rVV10": -8.8, "r²SCAN": -8.3, "PBEsol": -8.7, "LDA": -9.2, "HSE06": -8.6, "methods_agree_on_the_sign": "yes"}, "the polarisation that reverses by the layered hexagonal structure, in μC/cm²": {"r²SCAN+rVV10": -3.4, "r²SCAN": -3.3, "PBEsol": -3.4, "LDA": -3.4, "methods_agree_on_the_sign": "yes"}}, "r²SCAN+rVV10_structure_at_the_top_by_the_layered_hexagonal_structure": {"cell_A": [[9.806, 0.0, 0.0], [0.0, 11.323, 0.0], [0.0, 0.0, 8.521]], "fractional_positions": {"Al": "0.0009 0.0002 0.9645; 0.1673 0.2508 0.9634; 0.0006 0.1671 0.2118; 0.1666 0.4175 0.2125; 0.9988 0.9998 0.4615; 0.1661 0.2522 0.4627; 0.0007 0.1664 0.7143; 0.1663 0.4170 0.7137; 0.9989 0.4997 0.9644; 0.1666 0.7512 0.9631; 0.0017 0.6673 0.2092; 0.1672 0.9164 0.2187; 0.0000 0.5009 0.4619; 0.1639 0.7481 0.4627; 0.9992 0.6668 0.7165; 0.1658 0.9162 0.7065; 0.3295 0.0023 0.9627; 0.4994 0.2504 0.9656; 0.3327 0.1667 0.2176; 0.4987 0.4151 0.2161; 0.5000 0.2516 0.4606; 0.3330 0.1678 0.7076; 0.4974 0.4154 0.7097; 0.3342 0.5006 0.9641; 0.5010 0.7468 0.9636; 0.3320 0.6690 0.2124; 0.4980 0.9180 0.1973; 0.3323 0.5014 0.4624; 0.5007 0.7479 0.4620; 0.3326 0.6671 0.7139; 0.4994 0.9163 0.7301; 0.6691 0.0010 0.9582; 0.8326 0.2499 0.9639; 0.6657 0.1646 0.2134; 0.8346 0.4135 0.2168; 0.6692 0.9994 0.4679; 0.8334 0.2479 0.4624; 0.6657 0.1678 0.7130; 0.8361 0.4144 0.7092; 0.6669 0.4996 0.9477; 0.8330 0.7498 0.9689; 0.8337 0.9180 0.2125; 0.6676 0.5000 0.4794; 0.8356 0.7502 0.4563; 0.6685 0.6696 0.7120; 0.8352 0.9159 0.7136", "Mg": "0.3350 0.9994 0.4642; 0.6662 0.6658 0.2152", "N": "0.9993 0.0022 0.2267; 0.1654 0.2516 0.2275; 0.0000 0.1670 0.4790; 0.1657 0.4190 0.4778; 0.0002 0.0005 0.7295; 0.1662 0.2510 0.7286; 0.9997 0.1680 0.9772; 0.1670 0.4178 0.9785; 0.9985 0.5001 0.2268; 0.1663 0.7483 0.2268; 0.9988 0.6647 0.4808; 0.1573 0.9112 0.4752; 0.9986 0.4985 0.7296; 0.1666 0.7498 0.7293; 0.0007 0.6656 0.9753; 0.1656 0.9165 0.9810; 0.3360 0.0002 0.2213; 0.5014 0.2503 0.2262; 0.3338 0.1772 0.4765; 0.5007 0.4186 0.4739; 0.3334 0.0003 0.7316; 0.5003 0.2513 0.7301; 0.3331 0.1688 0.9798; 0.5033 0.4188 0.9823; 0.3345 0.5012 0.2278; 0.4904 0.7577 0.2317; 0.3328 0.6670 0.4799; 0.3340 0.4994 0.7286; 0.4997 0.7503 0.7252; 0.3338 0.6666 0.9765; 0.5021 0.9162 0.9686; 0.6629 0.9982 0.2330; 0.8323 0.2481 0.2281; 0.6654 0.1665 0.4784; 0.8334 0.4156 0.4736; 0.6664 0.0006 0.7237; 0.8329 0.2501 0.7283; 0.6665 0.1658 0.9780; 0.8296 0.4174 0.9829; 0.8432 0.7546 0.2249; 0.6684 0.6658 0.4813; 0.8328 0.9165 0.4789; 0.6673 0.4976 0.7193; 0.8340 0.7510 0.7314; 0.6662 0.6625 0.9718; 0.8323 0.9183 0.9774", "O": "0.5121 0.9106 0.4889; 0.6671 0.4880 0.2378"}}, "run_times": ["one route's r²SCAN+rVV10 relaxations and elastic bands in our DFT code, with starts and steps from PET-MAD (96 atoms): 470 s on 8 vCPUs (AMD EPYC).", "a search for paths with PET-MAD, and its r²SCAN+rVV10 saddles in our DFT code, 2 runs (96 atoms): 1,932 to 4,120 s each on 16 vCPUs (Intel Xeon).", "r²SCAN+rVV10 single points in our DFT code, with a search for lower electronic states and Bader charges (96 atoms): 589 s on 8 vCPUs (Intel Xeon).", "the phases, bands and saddle relaxed again in r²SCAN, in our DFT code, with steps from PET-MAD (96 atoms): 499 s on 8 vCPUs (Intel Xeon).", "r²SCAN single points in our DFT code, with a search for lower electronic states (96 atoms): 73 s on 8 vCPUs (AMD EPYC).", "the phases, bands and saddle relaxed again in PBEsol, in our DFT code, with steps from PET-MAD (96 atoms): 386 s on 8 vCPUs (Intel Xeon).", "PBEsol single points in our DFT code, with a search for lower electronic states (96 atoms): 82 s on 8 vCPUs (Intel Xeon).", "the phases, bands and saddle relaxed again in LDA, in our DFT code, with steps from PET-MAD (96 atoms): 340 s on 8 vCPUs (Intel Xeon).", "LDA single points in our DFT code, with a search for lower electronic states (96 atoms): 145 s on 8 vCPUs (Intel Xeon).", "HSE06 single points in our DFT code, with a search for lower electronic states (96 atoms): 1,298 s on 16 vCPUs (Intel Xeon).", "r²SCAN+rVV10 single points in our DFT code, with a search for lower electronic states and Berry phases (96 atoms): 203 s on 8 vCPUs (AMD EPYC 9755).", "r²SCAN single points in our DFT code, with a search for lower electronic states and Berry phases (96 atoms): 104 s on 8 vCPUs (AMD EPYC).", "PBEsol single points in our DFT code, with a search for lower electronic states and Berry phases (96 atoms): 82 s on 8 vCPUs (AMD EPYC).", "LDA single points in our DFT code, with a search for lower electronic states and Berry phases (96 atoms): 65 s on 8 vCPUs (AMD EPYC)."]}